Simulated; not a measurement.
{"film": "amorphous Zn₂SiO₄", "gas": "H₂", "bond": "Si–O", "reaction": "Si–O + H₂ → Si–H + H–O", "method": "Plane-wave PAW DFT in VASP 6.6.1, at Γ, in fixed periodic cells with one molecule and no spin. The learned potential PET-MAD, with D3(BJ), proposed paths from each bond's roomiest sides, chose the bonds that DFT repeats, and chose the optimiser's steps. r²SCAN+rVV10 converged every minimum and saddle on its own forces at 400 eV, and relaxed down both sides of each saddle. Vibrations, and the energies that an outcome or a doubt quotes, are also at those settings. The other energies are single points at those structures, at 600 eV and with harder PAW datasets for most non-metals, in r²SCAN+rVV10, r²SCAN, rev-vdW-DF2 and PBE0-D3(BJ), of which the last three may prefer other structures. The top and the products were also tried as a triplet and with opposed spins, in r²SCAN+rVV10.", "cells": "The film is modelled by 5 periodic cells, with no surface, which were chosen from 8 for a low energy and a wide gap. They were quenched from the melt, with springs to keep hot anions from pairing: 5 by the learned potential NEP89, under 1 GPa, at a median of about 8 K/ps. The learned potential PET-MAD-S 1.6 then annealed each briefly and kept whichever of 320 or more local disturbances lowered it, and r²SCAN+rVV10 relaxed it to zero stress. This record uses 3 of them, with their atoms relaxed again in VASP.", "atoms_in_a_cell": {"O": 64, "Si": 16, "Zn": 32}, "check_against_measurements": "These reactions missed our check against the literature, which is thin, and covers only H₂O and H₂ at Si–O, Ge–O, Si–Si and Si–N. With zero-point energies, r²SCAN+rVV10's lowest energies of reaction were 0.5 to 1.6 eV under four measured enthalpies, in silica, a sodium silicate and amorphous silicon, with one sign right. That mean error of 1.1 eV, or 530% of their size, misses both our first mark of 35% and the looser 0.3 eV that replaced it. Looking afterwards, we found each measured value between our lowest and typical ones, so these quickly made cells' most strained bonds are probably weaker than those that such measurements see. Only two of three measured orders were right, as H₂ came out harder to free from silicon than from its nitride. Two barriers met their mark of 25% on average, which says little: H₂'s release from silicon was 36% too high, and SiO₂'s typical barrier for H₂O matched a value that a model only extrapolates from the growth of cracks.", "known_errors": "In 14 such reactions of small molecules, all four functionals put the top too low against CCSD(T), by 0.16 to 0.23 eV on average (12 to 18%). So their agreement doesn't bound the error, and a rate may be 10³ to 10⁴ times too high at 25 °C, though tunnelling would raise the true one. Their energies of reaction were 0.03 to 0.05 eV off (4 to 8%). At 26 bonds in films, none of them a sulphide or selenide, our second DFT code agreed in r²SCAN+rVV10 to about 0.01 eV (1 to 2%). So did a 2×2×2 mesh, but for In₂O₃ and silicon's Si–Si, where it was 0.05 to 0.08 eV higher (3 to 13%). The search can miss the molecule's lowest pose near a bond, which leaves a barrier too low. The rest is by the learned potential. In a cell twice as wide, tops moved by 0.05 eV on average (3%) and products by 0.08 eV (13%), mostly down. The choice of random bonds leaves a typical value unsure by about 0.2 eV (11% of a top, and 27% of an energy of reaction), and a lowest value depends on these cells' few most strained bonds. The search is less sure in a film with a metal. In three of six such cases, twice the effort found a top or products 0.3 to 0.4 eV lower (about half the lowest values' mean size). It moved medians by up to 0.4 eV (45% of their mean size) for H₂O, and by up to 1.9 eV (160%) for HBr in Al₂O₃, so a large molecule's typical values in a dense film mean little.", "definitions": "The molecule H–Y splits across one of the film's bonds M–X, to give M–Y and X–H. Here M is Si, X is O, and Y is the molecule's other H. In a silicate X may have no second Si, so that the reaction there cuts no bridge between two Si. H₂ might instead reduce the cations, with both H on O, which wasn't searched, and may end far lower. Energies over the free gas include the strain of making room in a cell of fixed volume, which a surface would spare, and which can outweigh the bonds' own energies in a dense film or for a large molecule. The molecule reacts alone, inside the film. A second molecule, a surface, a charge or a radical can lower the barrier greatly. Other reactions, as where H goes to an atom that isn't bonded to M, weren't searched, and may be easier or end lower. These products too may lie lower once they have moved further apart. The top is the path's highest saddle, and the barrier counts from the lowest minimum found before it, which is usually the intact molecule near the bond or bound to M. Its way through the film to that minimum isn't included, and may be the slower step. The potential also proposed other forms of the molecule and of the products near the path's two ends, and the ways between those and the path weren't followed. The energy of reaction is that of the products' lowest form found. Where the film relaxed lower once the gas was taken away, energies count from that. Rates are for one bond, by harmonic transition-state theory, with no tunnelling or back reaction. Only the molecule, M, X and X's own H vibrate, none more softly than 60 cm⁻¹. A prefactor goes with the barrier as given, and so holds the zero-point term. The rate at 1 bar is the rate once there times the chance that a molecule is there, in equilibrium with an ideal gas, and free energies have each gas at 1 bar. The film needn't last at these temperatures.", "search": "The cells have 192 such bonds. The potential searched 24 at random, and 24 more whose tops or products were their cell's lowest in a quicker look at the rest. At the random ones it found a saddle at 12, products that didn't last at 11 and no path at 1. Those counts aren't DFT's. At each bond with a barrier the potential then tried eight more poses of the intact molecule, and any in which the film had moved far or settled was passed over. DFT relaxed the lowest if it looked likely to add at least 0.08 eV and a tenth to the barrier, beyond any lasting change of the film at the path's start. ", "summary_eV": {"the lowest top over the free gas": {"r²SCAN+rVV10": 1.16, "r²SCAN": 1.31, "rev-vdW-DF2": 1.07, "PBE0-D3(BJ)": 1.14, "note": "The path's stretches weren't all joined by saddles' own descents, so it may have a further hump."}, "the barrier at the bond with the lowest top": {"r²SCAN+rVV10": 1.19, "r²SCAN": 1.23, "rev-vdW-DF2": 0.95, "PBE0-D3(BJ)": 1.23, "note": "The path's stretches weren't all joined by saddles' own descents, so it may have a further hump."}, "the lowest energy of reaction": {"r²SCAN+rVV10": 0.22, "r²SCAN": 0.34, "rev-vdW-DF2": 0.28, "PBE0-D3(BJ)": 0.16, "note": "H₂ might instead reduce the cations, with both H on O, which wasn't searched, and may end far lower."}, "a typical top over the free gas": {"r²SCAN+rVV10": 1.99, "r²SCAN": 2.12, "rev-vdW-DF2": 1.95, "PBE0-D3(BJ)": 1.95, "note": "It's over 3 bonds. The potential found a path of this reaction's own at only 12 of 24 random bonds. M and X stay bonded at 2 of them. A doubt at one of them: The path's stretches weren't all joined by saddles' own descents, so it may have a further hump. The path's own end is only 0.20 eV under its top, so the way on to the products' lowest form may pass higher."}, "a typical barrier": {"r²SCAN+rVV10": 1.99, "r²SCAN": 2.0, "rev-vdW-DF2": 1.85, "PBE0-D3(BJ)": 1.94, "note": "It's over 3 bonds. The potential found a path of this reaction's own at only 12 of 24 random bonds. M and X stay bonded at 2 of them. A doubt at one of them: The path's stretches weren't all joined by saddles' own descents, so it may have a further hump. The path's own end is only 0.20 eV under its top, so the way on to the products' lowest form may pass higher."}, "a typical energy of reaction": {"r²SCAN+rVV10": 1.14, "r²SCAN": 1.27, "rev-vdW-DF2": 1.17, "PBE0-D3(BJ)": 1.08, "note": "It's over 3 bonds. The potential found a path of this reaction's own at only 12 of 24 random bonds. M and X stay bonded at 2 of them."}}, "methods_agree_on": {"the sign of the lowest energy of reaction": true, "the sign of a typical energy of reaction": true, "the order of the bonds' tops": true, "the order of their energies of reaction": true}, "bonds": [{"cell": 1, "atoms_M_and_X": [70, 38], "chosen_for": "a low top", "outcome": "The path has 2 saddles. The molecule rests on another atom than M, and the barrier includes its move from there, where it may split more easily. With the rest of the film held, the reacting atoms have no unstable vibration at the top, so their softest stands in for it, and any rate is rougher.", "over_the_free_gas_and_the_bare_film_eV": {"before the top": {"r²SCAN+rVV10": -0.03, "r²SCAN": 0.09, "rev-vdW-DF2": 0.12, "PBE0-D3(BJ)": -0.09}, "top": {"r²SCAN+rVV10": 1.16, "r²SCAN": 1.31, "rev-vdW-DF2": 1.07, "PBE0-D3(BJ)": 1.14}, "products": {"r²SCAN+rVV10": 0.42, "r²SCAN": 0.56, "rev-vdW-DF2": 0.56, "PBE0-D3(BJ)": 0.39}}, "barrier_eV": {"r²SCAN+rVV10": 1.19, "r²SCAN": 1.23, "rev-vdW-DF2": 0.95, "PBE0-D3(BJ)": 1.23}, "r²SCAN+rVV10": {"zero-point_energies_to_add_eV": {"before the top": 0.17, "top": 0.17, "products": 0.27}, "each_step's_start,_saddle_and_end_over_the_path's_start,_at_the_search's_settings,_eV": [[0.0, 0.06, 0.01], [0.21, 1.17, 0.45]], "bare_film": {"M's_neighbours_Å": "O 1.60, O 1.63, O 1.64, O 1.65", "X's_neighbours_Å": "Si 1.60, Zn 1.93", "angles_at_X_from_M_degrees": [109], "distances_Å": {"M–X": 1.6}, "Bader_charges": {"M": 3.22, "X": -1.5}, "gap_at_Γ_eV": {"r²SCAN+rVV10": 2.72, "PBE0-D3(BJ)": 4.84}}, "before the top": {"distances_Å": {"M–X": 1.6, "M–Y": 3.48, "Y–H": 0.78, "X–H": 1.81}, "Bader_charges": {"M": 3.22, "X": -1.49, "Y": -0.1, "H": 0.13}, "Y's_neighbours_Å": "H 0.78, Zn 1.93", "gap_at_Γ_eV": {"r²SCAN+rVV10": 2.83, "PBE0-D3(BJ)": 4.94}}, "top": {"distances_Å": {"M–X": 1.77, "M–Y": 1.79, "Y–H": 2.04, "X–H": 1.01}, "Bader_charges": {"M": 3.12, "X": -1.44, "Y": -0.57, "H": 0.66}, "gap_at_Γ_eV": {"r²SCAN+rVV10": 2.88, "PBE0-D3(BJ)": 4.92}}, "products": {"distances_Å": {"M–X": 2.72, "M–Y": 1.49, "Y–H": 2.19, "X–H": 0.99}, "Bader_charges": {"M": 3.11, "X": -1.29, "Y": -0.68, "H": 0.64}, "Y's_neighbours_Å": "Si 1.49", "other_bonds_changed": {"made": {"O(X)–Zn": 1}}, "gap_at_Γ_eV": {"r²SCAN+rVV10": 2.88, "PBE0-D3(BJ)": 5.0}}, "atoms_about_M_at_the_top_Å": "Si(M) 0.00 0.00 0.00; O -1.41 0.83 -0.20; O 0.95 0.84 1.08; O 1.01 0.43 -1.31; O(X) -0.21 -1.54 -0.86; H(Y) -0.48 -1.08 1.35; H(H) -0.85 -2.13 -0.36; Zn 2.53 -0.07 1.60; Zn 1.58 -2.49 -0.84; Zn -3.18 -0.75 -0.10; O -2.15 -2.69 0.12; O -3.08 0.00 1.82; Zn -1.54 -2.80 2.02; Zn -1.83 -2.19 -2.53; O 0.97 -4.23 -0.30; Si -2.99 -3.98 -0.54", "rates": {"25 °C": {"log10_prefactor_per_s": 12.6, "log10_rate_once_there_per_s": -7.6, "log10_rate_at_1_bar_per_s": -15.0, "its_range_over_the_methods": [-17.6, -13.4], "free_energy_of_reaction_eV": 1.0}, "400 °C": {"log10_prefactor_per_s": 12.5, "log10_rate_once_there_per_s": 3.6, "log10_rate_at_1_bar_per_s": -3.2, "its_range_over_the_methods": [-4.4, -2.5], "free_energy_of_reaction_eV": 1.51}, "900 °C": {"log10_prefactor_per_s": 12.4, "log10_rate_once_there_per_s": 7.3, "log10_rate_at_1_bar_per_s": 0.8, "its_range_over_the_methods": [0.1, 1.2], "free_energy_of_reaction_eV": 2.19}}}, "doubts": ["Some of these results are doubtful; see the notes after them."], "notes_on_the_results": {"doubts": ["The path's stretches weren't all joined by saddles' own descents, so it may have a further hump."]}}, {"cell": 2, "atoms_M_and_X": [66, 26], "chosen_for": "a low top", "outcome": "The path has one saddle. The barrier counts from another minimum of the molecule's, which lies 0.56 eV under the path's start. With the rest of the film held, the reacting atoms have no unstable vibration at the top, so their softest stands in for it, and any rate is rougher. The products' lowest form is 0.15 eV under the path's own end. M and X stay bonded in the products.", "over_the_free_gas_and_the_bare_film_eV": {"before the top": {"r²SCAN+rVV10": 0.42, "r²SCAN": 0.54, "rev-vdW-DF2": 0.59, "PBE0-D3(BJ)": 0.38}, "top": {"r²SCAN+rVV10": 1.39, "r²SCAN": 1.53, "rev-vdW-DF2": 1.42, "PBE0-D3(BJ)": 1.36}, "products": {"r²SCAN+rVV10": 0.91, "r²SCAN": 1.04, "rev-vdW-DF2": 0.93, "PBE0-D3(BJ)": 0.84}}, "barrier_eV": {"r²SCAN+rVV10": 0.97, "r²SCAN": 1.0, "rev-vdW-DF2": 0.83, "PBE0-D3(BJ)": 0.98}, "r²SCAN+rVV10": {"zero-point_energies_to_add_eV": {"before the top": 0.15, "top": 0.21, "products": 0.24}, "bare_film": {"M's_neighbours_Å": "O 1.62, O 1.62, O 1.64, O 1.64", "X's_neighbours_Å": "Si 1.62, Zn 1.98, Zn 2.03", "angles_at_X_from_M_degrees": [120, 141], "distances_Å": {"M–X": 1.62}, "Bader_charges": {"M": 3.23, "X": -1.49}, "gap_at_Γ_eV": {"r²SCAN+rVV10": 2.75, "PBE0-D3(BJ)": 4.85}}, "before the top": {"distances_Å": {"M–X": 1.62, "M–Y": 2.65, "Y–H": 0.75, "X–H": 3.02}, "Bader_charges": {"M": 3.24, "X": -1.49, "Y": -0.01, "H": 0.01}, "Y's_neighbours_Å": "H 0.75", "gap_at_Γ_eV": {"r²SCAN+rVV10": 2.85, "PBE0-D3(BJ)": 4.95}}, "top": {"distances_Å": {"M–X": 1.69, "M–Y": 2.36, "Y–H": 1.84, "X–H": 0.99}, "Bader_charges": {"M": 3.23, "X": -1.5, "Y": -0.41, "H": 0.67}, "other_bonds_changed": {"made": {"Zn–H(Y)": 1}, "parted": {"O(X)–Zn": 1}}, "gap_at_Γ_eV": {"r²SCAN+rVV10": 1.83, "PBE0-D3(BJ)": 3.53}}, "products": {"distances_Å": {"M–X": 1.82, "M–Y": 1.58, "Y–H": 2.03, "X–H": 1.0}, "Bader_charges": {"M": 3.16, "X": -1.43, "Y": -0.63, "H": 0.66}, "Y's_neighbours_Å": "Si 1.58, Zn 1.75", "other_bonds_changed": {"made": {"O–Zn": 2, "O(X)–Zn": 1, "Zn–H(Y)": 1}, "parted": {"O–Zn": 2, "O(X)–Zn": 2}}, "gap_at_Γ_eV": {"r²SCAN+rVV10": 2.84, "PBE0-D3(BJ)": 4.84}}, "atoms_about_M_at_the_top_Å": "Si(M) 0.00 0.00 0.00; O 0.66 -1.47 0.15; O -1.41 0.23 -0.80; O 1.15 0.77 -0.87; O(X) -0.35 0.24 1.64; H(H) -0.67 1.15 1.87; H(Y) 0.04 2.28 0.60; Zn -2.96 -0.01 0.41; Zn 1.35 2.67 1.41; Zn 0.41 0.11 3.73; O -3.16 1.77 1.19; O 2.75 2.72 -0.03; O -0.77 2.17 3.39; O -1.94 3.85 -0.05; O 0.75 4.50 1.61; Zn -0.32 4.97 0.12; Si -1.77 1.63 4.54", "rates": {"25 °C": {"log10_prefactor_per_s": 11.5, "log10_rate_once_there_per_s": -5.0, "log10_rate_at_1_bar_per_s": -19.6, "its_range_over_the_methods": [-21.9, -19.0], "free_energy_of_reaction_eV": 1.45}, "400 °C": {"log10_prefactor_per_s": 11.8, "log10_rate_once_there_per_s": 4.5, "log10_rate_at_1_bar_per_s": -5.2, "its_range_over_the_methods": [-6.3, -5.0], "free_energy_of_reaction_eV": 1.94}, "900 °C": {"log10_prefactor_per_s": 11.8, "log10_rate_once_there_per_s": 7.6, "log10_rate_at_1_bar_per_s": -0.4, "its_range_over_the_methods": [-1.0, -0.2], "free_energy_of_reaction_eV": 2.61}}}}, {"cell": 2, "atoms_M_and_X": [67, 3], "chosen_for": "being typical", "outcome": "The path has one saddle. The products' lowest form is 0.09 eV under the path's own end. M and X stay bonded in the products.", "over_the_free_gas_and_the_bare_film_eV": {"before the top": {"r²SCAN+rVV10": 0.09, "r²SCAN": 0.22, "rev-vdW-DF2": 0.19, "PBE0-D3(BJ)": 0.08}, "top": {"r²SCAN+rVV10": 1.76, "r²SCAN": 1.89, "rev-vdW-DF2": 1.74, "PBE0-D3(BJ)": 1.69}, "products": {"r²SCAN+rVV10": 1.08, "r²SCAN": 1.21, "rev-vdW-DF2": 1.05, "PBE0-D3(BJ)": 0.98}}, "barrier_eV": {"r²SCAN+rVV10": 1.67, "r²SCAN": 1.68, "rev-vdW-DF2": 1.55, "PBE0-D3(BJ)": 1.61}, "r²SCAN+rVV10": {"zero-point_energies_to_add_eV": {"before the top": 0.13, "top": 0.1, "products": 0.25}, "top's_imaginary_wavenumber_with_the_rest_of_the_film_held_per_cm": 1181, "bare_film": {"M's_neighbours_Å": "O 1.60, O 1.64, O 1.65, O 1.69", "X's_neighbours_Å": "Si 1.60, Zn 1.98, Zn 2.13", "angles_at_X_from_M_degrees": [96, 149], "distances_Å": {"M–X": 1.6}, "Bader_charges": {"M": 3.21, "X": -1.5}, "gap_at_Γ_eV": {"r²SCAN+rVV10": 2.75, "PBE0-D3(BJ)": 4.85}}, "before the top": {"distances_Å": {"M–X": 1.6, "M–Y": 3.3, "Y–H": 0.75, "X–H": 2.23}, "Bader_charges": {"M": 3.21, "X": -1.5, "Y": -0.04, "H": 0.04}, "Y's_neighbours_Å": "H 0.75", "gap_at_Γ_eV": {"r²SCAN+rVV10": 2.8, "PBE0-D3(BJ)": 4.9}}, "top": {"distances_Å": {"M–X": 1.68, "M–Y": 1.83, "Y–H": 1.08, "X–H": 1.17}, "Bader_charges": {"M": 3.18, "X": -1.42, "Y": -0.5, "H": 0.45}, "other_bonds_changed": {"parted": {"O(X)–Zn": 1, "O–Zn": 1}}, "gap_at_Γ_eV": {"r²SCAN+rVV10": 2.49, "PBE0-D3(BJ)": 4.25}}, "products": {"distances_Å": {"M–X": 1.73, "M–Y": 1.52, "Y–H": 2.81, "X–H": 0.99}, "Bader_charges": {"M": 3.12, "X": -1.44, "Y": -0.66, "H": 0.64}, "Y's_neighbours_Å": "Si 1.52", "other_bonds_changed": {"parted": {"O(X)–Zn": 1, "O–Zn": 1}}, "gap_at_Γ_eV": {"r²SCAN+rVV10": 2.63, "PBE0-D3(BJ)": 4.47}}, "atoms_about_M_at_the_top_Å": "Si(M) 0.00 0.00 0.00; O 0.02 1.12 1.20; O(X) -1.11 -1.21 0.35; O 1.40 -0.01 -0.96; O -0.86 0.73 -1.32; H(H) -0.11 -1.61 0.82; H(Y) 0.93 -1.30 0.89; Zn 0.85 1.43 -2.36; Zn -1.25 0.64 2.63; Zn 3.13 0.35 0.09; Zn 1.64 -1.92 -1.92; Zn -2.87 -1.53 1.16; O 0.56 -3.34 -1.11; O 2.18 -0.39 2.80; O -2.00 -2.98 -1.89; O -0.12 -1.72 3.69; O 3.78 -1.47 0.51", "rates": {"25 °C": {"log10_prefactor_per_s": 13.0, "log10_rate_once_there_per_s": -15.3, "log10_rate_at_1_bar_per_s": -23.8, "its_range_over_the_methods": [-26.0, -22.7], "free_energy_of_reaction_eV": 1.63}, "400 °C": {"log10_prefactor_per_s": 12.6, "log10_rate_once_there_per_s": 0.1, "log10_rate_at_1_bar_per_s": -6.9, "its_range_over_the_methods": [-7.8, -6.4], "free_energy_of_reaction_eV": 2.12}, "900 °C": {"log10_prefactor_per_s": 12.4, "log10_rate_once_there_per_s": 5.2, "log10_rate_at_1_bar_per_s": -1.1, "its_range_over_the_methods": [-1.6, -0.8], "free_energy_of_reaction_eV": 2.78}}}}, {"cell": 3, "atoms_M_and_X": [76, 28], "chosen_for": "being typical", "outcome": "The path has 2 saddles.", "over_the_free_gas_and_the_bare_film_eV": {"before the top": {"r²SCAN+rVV10": 0.04, "r²SCAN": 0.16, "rev-vdW-DF2": 0.17, "PBE0-D3(BJ)": 0.03}, "top": {"r²SCAN+rVV10": 2.37, "r²SCAN": 2.5, "rev-vdW-DF2": 2.32, "PBE0-D3(BJ)": 2.32}, "products": {"r²SCAN+rVV10": 1.17, "r²SCAN": 1.3, "rev-vdW-DF2": 1.23, "PBE0-D3(BJ)": 1.14}}, "barrier_eV": {"r²SCAN+rVV10": 2.34, "r²SCAN": 2.34, "rev-vdW-DF2": 2.15, "PBE0-D3(BJ)": 2.29}, "r²SCAN+rVV10": {"zero-point_energies_to_add_eV": {"before the top": 0.15, "top": 0.22, "products": 0.29}, "top's_imaginary_wavenumber_with_the_rest_of_the_film_held_per_cm": 108, "each_step's_start,_saddle_and_end_over_the_path's_start,_at_the_search's_settings,_eV": [[0.0, 0.71, 0.67], [0.67, 2.37, 1.16]], "bare_film": {"M's_neighbours_Å": "O 1.60, O 1.60, O 1.64, O 1.68", "X's_neighbours_Å": "Si 1.68, Zn 1.96, Zn 2.05, Zn 2.14", "angles_at_X_from_M_degrees": [87, 108, 108], "distances_Å": {"M–X": 1.68}, "Bader_charges": {"M": 3.21, "X": -1.45}, "gap_at_Γ_eV": {"r²SCAN+rVV10": 2.74, "PBE0-D3(BJ)": 4.85}}, "before the top": {"distances_Å": {"M–X": 1.67, "M–Y": 3.5, "Y–H": 0.76, "X–H": 2.49}, "Bader_charges": {"M": 3.21, "X": -1.46, "Y": 0.0, "H": 0.01}, "Y's_neighbours_Å": "H 0.76", "gap_at_Γ_eV": {"r²SCAN+rVV10": 2.81, "PBE0-D3(BJ)": 4.92}}, "top": {"distances_Å": {"M–X": 2.35, "M–Y": 1.6, "Y–H": 2.29, "X–H": 0.97}, "Bader_charges": {"M": 3.1, "X": -1.28, "Y": -0.64, "H": 0.62}, "other_bonds_changed": {"parted": {"O(X)–Zn": 1}}, "gap_at_Γ_eV": {"r²SCAN+rVV10": 2.81, "PBE0-D3(BJ)": 4.75}}, "products": {"distances_Å": {"M–X": 3.12, "M–Y": 1.45, "Y–H": 2.97, "X–H": 0.97}, "Bader_charges": {"M": 3.12, "X": -1.26, "Y": -0.67, "H": 0.62}, "Y's_neighbours_Å": "Si 1.45, Zn 1.74", "other_bonds_changed": {"made": {"O–Zn": 1, "Zn–H(Y)": 1}}, "gap_at_Γ_eV": {"r²SCAN+rVV10": 2.75, "PBE0-D3(BJ)": 4.83}}, "atoms_about_M_at_the_top_Å": "Si(M) 0.00 0.00 0.00; H(Y) 1.55 0.12 -0.39; O 0.23 -0.99 1.24; O -1.49 -0.27 -0.59; O 0.03 1.63 0.29; O(X) 0.81 -1.60 -1.53; Zn 2.19 -1.12 0.90; Zn 1.06 1.55 1.90; Zn 0.73 -0.14 -2.84; Zn 0.42 2.56 -1.46; H(H) 1.75 -1.83 -1.58; O 2.48 0.17 2.24; Zn -0.62 -2.84 -1.70; O -0.43 -3.62 0.13; O -1.50 -1.60 -2.93; O 2.63 0.21 -2.76; O 2.81 -2.85 0.48; Zn 1.43 -4.13 0.14; O 4.13 -1.93 -1.67; O 1.82 -2.33 -4.11; Si 4.28 -2.72 -0.27; Zn 3.78 -1.26 -3.49", "rates": {"25 °C": {"log10_prefactor_per_s": 11.4, "log10_rate_once_there_per_s": -28.1, "log10_rate_at_1_bar_per_s": -36.3, "its_range_over_the_methods": [-38.5, -35.4], "free_energy_of_reaction_eV": 1.77}, "400 °C": {"log10_prefactor_per_s": 11.9, "log10_rate_once_there_per_s": -5.6, "log10_rate_at_1_bar_per_s": -12.5, "its_range_over_the_methods": [-13.5, -12.1], "free_energy_of_reaction_eV": 2.25}, "900 °C": {"log10_prefactor_per_s": 12.0, "log10_rate_once_there_per_s": 2.0, "log10_rate_at_1_bar_per_s": -4.5, "its_range_over_the_methods": [-5.0, -4.2], "free_energy_of_reaction_eV": 2.91}}}}, {"cell": 3, "atoms_M_and_X": [77, 53], "chosen_for": "low products", "outcome": "The path has one saddle. The barrier counts from another minimum of the molecule's, which lies 0.29 eV under the path's start. That minimum was found close by in another search, which may not be among these runs.", "over_the_free_gas_and_the_bare_film_eV": {"before the top": {"r²SCAN+rVV10": -0.13, "r²SCAN": 0.0, "rev-vdW-DF2": -0.04, "PBE0-D3(BJ)": -0.13}, "top": {"r²SCAN+rVV10": 2.04, "r²SCAN": 2.17, "rev-vdW-DF2": 2.11, "PBE0-D3(BJ)": 2.05}, "products": {"r²SCAN+rVV10": 0.22, "r²SCAN": 0.34, "rev-vdW-DF2": 0.28, "PBE0-D3(BJ)": 0.16}}, "barrier_eV": {"r²SCAN+rVV10": 2.17, "r²SCAN": 2.17, "rev-vdW-DF2": 2.14, "PBE0-D3(BJ)": 2.17}, "r²SCAN+rVV10": {"zero-point_energies_to_add_eV": {"before the top": 0.11, "top": 0.12, "products": 0.28}, "top's_imaginary_wavenumber_with_the_rest_of_the_film_held_per_cm": 506, "bare_film": {"M's_neighbours_Å": "O 1.63, O 1.63, O 1.63, O 1.65", "X's_neighbours_Å": "Si 1.65, Zn 1.95, Zn 2.03", "angles_at_X_from_M_degrees": [91, 111], "distances_Å": {"M–X": 1.65}, "Bader_charges": {"M": 3.22, "X": -1.46}, "gap_at_Γ_eV": {"r²SCAN+rVV10": 2.74, "PBE0-D3(BJ)": 4.85}}, "before the top": {"distances_Å": {"M–X": 1.65, "M–Y": 3.71, "Y–H": 0.76, "X–H": 2.86}, "Bader_charges": {"M": 3.22, "X": -1.46, "Y": 0.05, "H": -0.05}, "Y's_neighbours_Å": "H 0.76", "gap_at_Γ_eV": {"r²SCAN+rVV10": 2.81, "PBE0-D3(BJ)": 4.91}}, "top": {"distances_Å": {"M–X": 1.8, "M–Y": 2.16, "Y–H": 1.15, "X–H": 1.08}, "Bader_charges": {"M": 3.19, "X": -1.4, "Y": -0.43, "H": 0.53}, "other_bonds_changed": {"made": {"O–Zn": 1, "Zn–H(Y)": 1}}, "gap_at_Γ_eV": {"r²SCAN+rVV10": 2.04, "PBE0-D3(BJ)": 3.8}}, "products": {"distances_Å": {"M–X": 3.15, "M–Y": 1.46, "Y–H": 2.09, "X–H": 0.98}, "Bader_charges": {"M": 3.13, "X": -1.25, "Y": -0.67, "H": 0.62}, "Y's_neighbours_Å": "Si 1.46, Zn 1.89", "other_bonds_changed": {"made": {"O–Zn": 1}}, "gap_at_Γ_eV": {"r²SCAN+rVV10": 2.72, "PBE0-D3(BJ)": 4.85}}, "atoms_about_M_at_the_top_Å": "Si(M) 0.00 0.00 0.00; O -1.58 -0.01 0.35; O 0.11 0.25 -1.60; O 0.70 1.20 0.86; O(X) 0.55 -1.29 1.13; H(H) 1.43 -1.40 0.51; H(Y) 1.88 -0.97 -0.46; Zn 1.12 0.26 2.51; O -0.71 -2.48 -1.07; Zn -0.55 -2.97 0.80; Zn 1.71 -2.15 -1.68; O -2.01 -2.16 1.85; O 2.91 -0.63 -2.41; O 2.47 -3.46 -0.54; Si 4.42 -0.59 -1.87; O 4.68 -1.31 -0.46", "rates": {"25 °C": {"log10_prefactor_per_s": 12.1, "log10_rate_once_there_per_s": -24.6, "log10_rate_at_1_bar_per_s": -29.0, "its_range_over_the_methods": [-31.1, -29.0], "free_energy_of_reaction_eV": 0.8}, "400 °C": {"log10_prefactor_per_s": 11.9, "log10_rate_once_there_per_s": -4.3, "log10_rate_at_1_bar_per_s": -9.3, "its_range_over_the_methods": [-10.2, -9.3], "free_energy_of_reaction_eV": 1.29}, "900 °C": {"log10_prefactor_per_s": 11.7, "log10_rate_once_there_per_s": 2.4, "log10_rate_at_1_bar_per_s": -2.6, "its_range_over_the_methods": [-3.1, -2.6], "free_energy_of_reaction_eV": 1.96}}}}, {"cell": 3, "atoms_M_and_X": [78, 23], "chosen_for": "being typical", "outcome": "The path has 2 saddles. With the rest of the film held, the reacting atoms have no unstable vibration at the top, so their softest stands in for it, and any rate is rougher. The products' lowest form is 0.49 eV under the path's own end. M and X stay bonded in the products.", "over_the_free_gas_and_the_bare_film_eV": {"before the top": {"r²SCAN+rVV10": -0.12, "r²SCAN": 0.01, "rev-vdW-DF2": -0.05, "PBE0-D3(BJ)": -0.1}, "top": {"r²SCAN+rVV10": 1.85, "r²SCAN": 1.98, "rev-vdW-DF2": 1.79, "PBE0-D3(BJ)": 1.83}, "products": {"r²SCAN+rVV10": 1.17, "r²SCAN": 1.31, "rev-vdW-DF2": 1.23, "PBE0-D3(BJ)": 1.11}}, "barrier_eV": {"r²SCAN+rVV10": 1.97, "r²SCAN": 1.97, "rev-vdW-DF2": 1.83, "PBE0-D3(BJ)": 1.93}, "r²SCAN+rVV10": {"zero-point_energies_to_add_eV": {"before the top": 0.1, "top": 0.21, "products": 0.26}, "each_step's_start,_saddle_and_end_over_the_path's_start,_at_the_search's_settings,_eV": [[0.0, 1.86, 1.72], [1.0, 1.98, 1.79]], "bare_film": {"M's_neighbours_Å": "O 1.61, O 1.64, O 1.64, O 1.66", "X's_neighbours_Å": "Si 1.61, Zn 2.01, Zn 2.04", "angles_at_X_from_M_degrees": [118, 148], "distances_Å": {"M–X": 1.61}, "Bader_charges": {"M": 3.22, "X": -1.5}, "gap_at_Γ_eV": {"r²SCAN+rVV10": 2.74, "PBE0-D3(BJ)": 4.85}}, "before the top": {"distances_Å": {"M–X": 1.61, "M–Y": 4.54, "Y–H": 0.75, "X–H": 4.96}, "Bader_charges": {"M": 3.22, "X": -1.5, "Y": -0.05, "H": 0.05}, "Y's_neighbours_Å": "H 0.75", "gap_at_Γ_eV": {"r²SCAN+rVV10": 2.77, "PBE0-D3(BJ)": 4.89}}, "top": {"distances_Å": {"M–X": 1.85, "M–Y": 1.63, "Y–H": 2.12, "X–H": 0.98}, "Bader_charges": {"M": 3.15, "X": -1.37, "Y": -0.62, "H": 0.61}, "other_bonds_changed": {"made": {"O–Zn": 1}, "parted": {"O–Zn": 1}}, "gap_at_Γ_eV": {"r²SCAN+rVV10": 2.53, "PBE0-D3(BJ)": 4.5}}, "products": {"distances_Å": {"M–X": 1.88, "M–Y": 1.5, "Y–H": 3.08, "X–H": 0.98}, "Bader_charges": {"M": 3.12, "X": -1.38, "Y": -0.67, "H": 0.63}, "Y's_neighbours_Å": "Si 1.50", "gap_at_Γ_eV": {"r²SCAN+rVV10": 2.81, "PBE0-D3(BJ)": 4.94}}, "atoms_about_M_at_the_top_Å": "Si(M) 0.00 0.00 0.00; H(Y) 1.14 -0.27 1.13; O -0.38 0.42 -1.55; O -1.40 -0.54 0.73; O 0.14 1.60 0.55; O(X) 0.83 -1.54 -0.61; H(H) 0.87 -2.13 0.16; Zn -0.40 2.48 -1.25; Zn -0.43 1.49 2.42; Zn 2.55 0.94 1.55; Zn 2.97 -1.07 -0.73; O 1.70 1.21 3.26; O 3.84 -0.38 0.79; Zn 1.56 -2.99 -2.13; O 2.38 -1.96 3.07; O 3.17 -2.99 -0.92; O 0.47 -4.33 -1.47", "rates": {"25 °C": {"log10_prefactor_per_s": 10.4, "log10_rate_once_there_per_s": -22.9, "log10_rate_at_1_bar_per_s": -27.3, "its_range_over_the_methods": [-29.5, -26.2], "free_energy_of_reaction_eV": 1.73}, "400 °C": {"log10_prefactor_per_s": 11.1, "log10_rate_once_there_per_s": -3.6, "log10_rate_at_1_bar_per_s": -8.5, "its_range_over_the_methods": [-9.5, -8.1], "free_energy_of_reaction_eV": 2.22}, "900 °C": {"log10_prefactor_per_s": 11.2, "log10_rate_once_there_per_s": 2.8, "log10_rate_at_1_bar_per_s": -2.2, "its_range_over_the_methods": [-2.7, -1.9], "free_energy_of_reaction_eV": 2.88}}}, "doubts": ["Some of these results are doubtful; see the notes after them."], "notes_on_the_results": {"doubts": ["The path's stretches weren't all joined by saddles' own descents, so it may have a further hump.", "The path's own end is only 0.20 eV under its top, so the way on to the products' lowest form may pass higher."]}}], "run_times": ["r²SCAN+rVV10 relaxation of the film alone, in VASP, 3 runs (112 atoms): 537 to 803 s each on 16 vCPUs (AMD EPYC, Intel Xeon).", "a search for the reaction's paths with the learned potential PET-MAD and D3(BJ), 3 runs (114 atoms): 9,030 to 14,943 s each on 8 vCPUs (AMD EPYC).", "r²SCAN+rVV10 search for the saddle and its two sides, in VASP, with the learned potential PET-MAD choosing the steps, 6 runs (114 atoms): 3,365 to 11,643 s each on 16 vCPUs (AMD EPYC, Intel Xeon).", "r²SCAN+rVV10 relaxation of the products, in VASP, with the learned potential PET-MAD choosing the steps, 6 runs (114 atoms): 366 to 1,525 s each on 16 vCPUs (AMD EPYC, Intel Xeon).", "r²SCAN+rVV10 relaxation of the film once the gas is taken out, in VASP, with the learned potential PET-MAD choosing the steps, 6 runs (112 atoms): 350 to 1,424 s each on 16 vCPUs (AMD EPYC, Intel Xeon).", "a search for the molecule's other poses with the learned potential PET-MAD and D3(BJ), 6 runs (114 atoms): 57 to 131 s each on 4 vCPUs (AMD EPYC, Intel Xeon).", "single points in r²SCAN+rVV10, then rev-vdW-DF2, then r²SCAN, then PBE0-D3(BJ), in VASP, 22 runs (2 to 114 atoms): 162 to 4,738 s each on 16 vCPUs (AMD EPYC, Intel Xeon).", "r²SCAN+rVV10 vibrations of the reacting atoms, by finite differences, in VASP, 24 runs (112 to 114 atoms): 1,191 to 6,381 s each on 16 vCPUs (AMD EPYC, Intel Xeon).", "r²SCAN+rVV10 single points with no spin, opposed spins and as a triplet, in VASP, 12 runs (114 atoms): 834 to 2,489 s each on 16 vCPUs (AMD EPYC).", "r²SCAN+rVV10 relaxation and vibrations of the free gas, in VASP (2 atoms): 198 s on 16 vCPUs (AMD EPYC)."]}